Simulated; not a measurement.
{"formula": "VNi4Pd3", "space_group": "I4/mmm", "property": "magnetic ground state among collinear orders", "method": {"name": "r²SCAN", "program": "dft", "known_error": "On metals of V to Ni other than oxides and halides in our tests, it told rightly whether a magnet has a net moment or is an antiferromagnet in 82 of 96, made strong magnets' net moments 14% too large on average, and gave moments to 13 of 22 that have no magnetic order. Its competing phases and elements may have used any of our builds. Put on one zero, their energies agreed within 0.13 meV per atom in nine of ten, but about one magnetic run in fifty ended in another state."}, "notes": ["The moments are spins alone, and a site's is that within a sphere whose radius is about 0.4 of its atom's shortest bond.", "A label such as Pd1 counts that element's sites, in the structure's order.", "Moments that are too large can reverse the polarisation's sign, as they do in iron.", "In our tests r²SCAN made most magnetic metals' net moments too large, a few by over half. A weak moment can be several times too large, and even a large one may not be real."], "caution": "Some of these results are doubtful; see the notes after them.", "structure": {"cell": {"a": 3.752, "c": 14.116}, "sites": [["V", "2a", 0, 0, 0], ["Ni", "8g", 0, 0.5, 0.1196], ["Pd", "2b", 0, 0, 0.5], ["Pd", "4e", 0, 0, 0.2516]], "relaxed_in": "r²SCAN", "starting_structure": "a calculated one from the Alexandria database"}, "values": {"magnetic_order": "ferrimagnetic", "kind_of_order_is_decided_in_this_method": true, "net_moment_μB_per_formula_unit": 0.33, "magnetisation_T": 0.039, "site_moments_μB": {"V": -0.67, "Ni": 0.24, "Pd1": 0.06, "Pd2": 0.09}, "spin_polarisation_at_fermi_level_percent": -51, "list_of_orders": [{"order": "parallel spins on V", "energy_meV_per_magnetic_atom": 0}, {"order": "no moments", "energy_meV_per_magnetic_atom": 3.3}, {"order": "another order (0.3 μB on V and 0.1 μB on Ni)", "energy_meV_per_magnetic_atom": 3.5}]}, "ground_state": {"method": "r²SCAN", "program": "dft", "energy_above_hull_meV_per_atom": 86}, "notes_on_the_results": {"notes": ["By their coarse meshes of k-points, the list's energies can be several meV off.", "The polarisation is averaged over about 0.1 eV, and is negative since it favours the minority spin.", "The largest moments, on V, are outweighed by an opposed spin that is spread over the other atoms and between them. DFT often gives a metal weak moments that the real one lacks, so this one's may not be real.", "This is the lowest state found from five collinear starts. The list's distances and energies, per V, are from rougher runs with fewer k-points, on the structure relaxed from parallel spins."]}}